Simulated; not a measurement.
{"material": "amorphous SiO₂/largely crystalline HfO₂ with an oxide layer of Ag", "family": "dipole layers between amorphous silica and largely crystalline hafnia", "design": {"dopant": "Ag", "codopant": null, "share": 50}, "added_cations_1e14_per_cm2": {"Ag": 7.26}, "method": "Learned potentials made this structure. NEP89 quenched the two films, and PET-MAD relaxed them, and then, with every mass set to 25 u, melted the middle of the stack at 5000 K, held it at 3200 K for 4.5 ps, cooled it to 1400 K in 9 ps and then to 100 K, and relaxed it. r²SCAN at 500 eV (PAW, Γ point, dipole correction) then relaxed it for up to 12 steps, towards 0.12 eV/Å. Atoms tagged 0 stayed where the potentials put them, and those tagged 2 moved as one body. The undoped stacks' and crystalline oxides' values were calculated beforehand in the DFT code, with the same PAW files. A threshold shift is the vacuum step of a blank, which is the same stack with a layer of HfO₂, less this stack's.", "check_against_measurements": "This method missed its check: for six elements, differences between mean shifts were 0.32 V off, where 0.25 was allowed and predicting no change gives 0.44. That supports a large change's direction, and not its size. The other quantities are unchecked. No measured shift was compared for Ag.", "limits": "There is no silicon channel, gate metal or fixed charge, and the layer was put at the interface by hand. The potentials have no explicit long-range electrostatics. PET-MAD's energies favour large dipoles more than r²SCAN's do, so it probably exaggerates differences between layers. The slab's free faces can set its gap. The melt's height is fixed by an assumed volume for each oxide, which the added thickness mostly repeats.", "note": "This is one small glass. Its step scatters from glass to glass by 0.6 to 1.2 V, depending on the layer, so only the mean of many is a prediction. A state's shares are as the DFT code divides it among the atoms, and another division would give other shares.", "zero_of_the_shifts": "The blank only adds HfO₂ to HfO₂, which should shift nothing, yet its vacuum step lies 0.26 ± 0.05 V from that of the stack with no layer, for an unknown cause. So the zero of these shifts is unsure by about that much, and those from the blank were mostly more negative than the measured ones.", "threshold_shift_of_all_cells_V": {"mean": -0.943, "standard_error": 0.082, "cells": 121, "mean_from_the_stack_with_no_layer": -0.669}, "r2SCAN": {"vacuum_step_hafnia_less_silica_eV": -1.353, "slab_gap_eV": 1.811, "highest_filled_state_shares": {"O": 0.43, "Si": 0.0, "Hf": 0.03, "Ag": 0.53}, "lowest_empty_state_shares": {"O": 0.35, "Si": 0.02, "Hf": 0.03, "Ag": 0.61}, "threshold_shift_V": 0.058, "largest_force_left_eV_per_angstrom": 0.555, "dopants": {"Ag": {"effective_coordination_number": 2.53, "oxygen_bond_angstrom": 2.244, "share_of_its_oxygens_on_Si": 0.38, "share_of_its_oxygens_on_Hf": 0.62}}, "Si_O_Si_bridges": 46, "oxygens_on_one_Si": 4, "O_O_bonds": 0}, "structure_from_the_learned_potentials": {"cell_angstrom": [10.5, 10.5, 28.0], "elements": "O O Si O O O O Si O O O Si O O O Si O Si Si O O O O O O O Si O Si Si O O O Si O O Si O Si O Si O O O O Si O O Si O Si O O O O Si O O Si O O Si Si O O Si Si O Si Si O O O O Hf O O O O O O O O O Hf Hf O Hf Hf O O Hf O Hf O O O Hf O Hf Hf O O O O O O Hf Hf O O O Hf Hf O O Hf O Hf O O Hf O O O Hf O O O O Hf Hf O Hf O O O Hf O O O O Hf Hf O Ag Ag Ag Ag Ag O Ag Ag O Ag O", "tags": "100010011000011001001011001001101010111110011001111100111000010011110011221211122212221211122112112121212221221112121211222212211112221121112121111111111111", "positions_angstrom": [[6.416, 9.081, 9.683], [10.329, 9.98, 5.252], [3.38, 1.358, 5.955], [6.757, 5.049, 8.148], [0.857, 9.146, 9.606], [6.169, 8.656, 5.451], [4.841, 9.188, 7.634], [3.642, 9.577, 11.534], [5.085, 2.814, 12.394], [3.032, 5.545, 5.026], [8.821, 7.913, 5.328], [7.364, 7.682, 5.995], [7.902, 3.769, 6.18], [8.304, 7.352, 10.168], [3.573, 1.957, 10.257], [0.332, 0.782, 6.07], [10.494, 8.426, 7.36], [4.368, 2.05, 8.858], [10.331, 9.633, 8.449], [9.469, 2.91, 8.176], [9.2, 4.229, 10.466], [4.723, 3.605, 8.776], [4.956, 6.064, 9.965], [5.59, 0.969, 8.855], [10.488, 4.592, 6.471], [1.016, 7.548, 5.061], [10.256, 3.449, 9.519], [3.54, 8.05, 5.689], [9.413, 3.357, 6.615], [4.053, 6.712, 11.196], [10.423, 3.773, 12.73], [0.295, 0.471, 7.673], [0.456, 2.376, 10.591], [10.304, 8.426, 5.73], [4.554, 8.237, 11.779], [1.853, 0.997, 5.634], [1.415, 8.139, 10.749], [8.616, 8.493, 12.617], [3.777, 2.0, 11.853], [7.782, 3.503, 12.701], [0.859, 2.533, 12.205], [9.912, 2.078, 5.748], [6.963, 6.157, 5.691], [6.507, 4.051, 10.595], [0.866, 4.516, 8.949], [3.625, 4.202, 5.793], [1.872, 6.428, 7.192], [2.603, 7.063, 10.461], [7.757, 8.422, 9.071], [3.871, 9.814, 9.944], [5.725, 4.738, 9.379], [0.676, 1.291, 13.265], [3.558, 1.579, 7.562], [3.666, 2.724, 5.103], [6.98, 1.453, 11.195], [5.192, 9.905, 9.017], [2.081, 9.188, 11.825], [4.324, 0.111, 5.488], [2.386, 6.914, 5.708], [5.187, 4.408, 6.16], [7.48, 7.823, 7.594], [9.061, 7.293, 11.62], [4.714, 9.126, 6.032], [2.556, 3.998, 7.016], [0.167, 7.35, 11.387], [9.043, 4.351, 12.076], [6.601, 2.876, 11.709], [2.462, 2.793, 12.381], [6.7, 4.818, 6.537], [1.29, 4.928, 7.428], [8.757, 5.905, 12.404], [8.819, 9.663, 8.994], [6.338, 5.785, 22.909], [1.088, 8.539, 21.149], [2.799, 3.743, 17.378], [1.079, 5.811, 20.957], [7.89, 9.776, 17.093], [2.625, 2.632, 15.687], [2.558, 9.986, 15.244], [4.591, 8.541, 21.137], [4.59, 0.566, 20.952], [6.338, 0.535, 22.905], [8.166, 4.434, 17.39], [2.835, 5.786, 22.903], [9.84, 9.659, 21.446], [8.086, 1.822, 22.542], [4.283, 2.484, 18.067], [8.086, 7.071, 22.539], [1.091, 6.35, 18.756], [4.251, 7.693, 17.236], [1.317, 7.764, 17.21], [4.588, 1.824, 22.536], [4.586, 3.289, 21.146], [4.768, 0.703, 18.798], [6.297, 3.494, 15.596], [9.837, 8.224, 22.974], [4.762, 10.172, 17.121], [10.072, 3.481, 17.558], [6.335, 8.226, 22.961], [4.403, 6.256, 18.825], [4.587, 7.076, 22.53], [6.602, 7.87, 15.422], [6.335, 2.976, 22.97], [2.788, 7.304, 19.303], [1.083, 3.287, 21.146], [9.834, 5.782, 22.909], [8.093, 8.536, 21.148], [1.416, 1.177, 15.296], [9.833, 4.406, 21.439], [9.834, 2.974, 22.966], [2.816, 10.307, 19.008], [1.392, 2.581, 18.299], [6.097, 8.593, 17.196], [2.834, 4.407, 21.439], [10.253, 2.349, 15.862], [2.841, 8.225, 22.96], [0.848, 0.762, 18.878], [9.841, 0.533, 22.918], [8.146, 5.855, 18.891], [9.658, 7.075, 18.675], [2.835, 2.975, 22.966], [2.84, 9.658, 21.435], [8.093, 0.56, 20.961], [4.588, 5.811, 20.953], [1.004, 0.093, 17.034], [1.086, 1.822, 22.538], [2.842, 0.534, 22.903], [9.495, 1.808, 18.562], [1.061, 4.924, 17.219], [6.496, 7.078, 18.486], [6.085, 3.525, 17.585], [6.337, 4.407, 21.44], [8.084, 3.282, 21.146], [1.084, 7.073, 22.538], [6.295, 4.635, 19.313], [9.869, 4.599, 19.351], [8.085, 5.81, 20.957], [2.727, 9.148, 17.033], [4.51, 4.928, 17.228], [2.863, 4.77, 19.248], [1.083, 0.564, 20.957], [9.857, 9.901, 19.364], [6.344, 9.658, 21.435], [8.109, 0.355, 18.792], [6.651, 1.748, 18.404], [5.201, 7.156, 13.953], [8.03, 9.681, 14.793], [10.186, 9.955, 12.974], [6.938, 5.677, 15.484], [7.595, 10.217, 11.986], [3.94, 0.443, 12.351], [8.233, 2.594, 15.097], [4.755, 4.391, 14.19], [4.077, 5.852, 12.532], [9.794, 8.615, 16.884], [6.306, 9.815, 19.295]]}, "structure_after_r2SCAN": {"cell_angstrom": [10.5, 10.5, 28.0], "elements": "O O Si O O O O Si O O O Si O O O Si O Si Si O O O O O O O Si O Si Si O O O Si O O Si O Si O Si O O O O Si O O Si O Si O O O O Si O O Si O O Si Si O O Si Si O Si Si O O O O Hf O O O O O O O O O Hf Hf O Hf Hf O O Hf O Hf O O O Hf O Hf Hf O O O O O O Hf Hf O O O Hf Hf O O Hf O Hf O O Hf O O O Hf O O O O Hf Hf O Hf O O O Hf O O O O Hf Hf O Ag Ag Ag Ag Ag O Ag Ag O Ag O", "tags": "100010011000011001001011001001101010111110011001111100111000010011110011221211122212221211122112112121212221221112121211222212211112221121112121111111111111", "positions_angstrom": [[6.417, 9.076, 9.682], [10.329, 9.98, 5.252], [3.38, 1.358, 5.955], [6.757, 5.049, 8.148], [0.836, 9.201, 9.624], [6.169, 8.656, 5.451], [4.841, 9.188, 7.634], [3.661, 9.476, 11.512], [5.128, 2.659, 12.309], [3.032, 5.545, 5.026], [8.821, 7.913, 5.328], [7.364, 7.682, 5.995], [7.902, 3.769, 6.18], [8.32, 7.387, 10.173], [3.553, 1.909, 10.241], [0.332, 0.782, 6.07], [10.494, 8.426, 7.36], [4.365, 2.047, 8.859], [10.331, 9.633, 8.449], [9.469, 2.91, 8.176], [9.16, 4.306, 10.424], [4.723, 3.605, 8.776], [4.959, 6.05, 9.935], [5.589, 0.966, 8.876], [10.488, 4.592, 6.471], [1.016, 7.548, 5.061], [10.223, 3.516, 9.492], [3.54, 8.05, 5.689], [9.413, 3.357, 6.615], [3.95, 6.668, 11.074], [10.497, 3.91, 12.606], [0.295, 0.471, 7.673], [0.435, 2.424, 10.484], [10.304, 8.426, 5.73], [4.527, 8.108, 11.762], [1.853, 0.997, 5.634], [1.417, 8.126, 10.679], [8.864, 8.584, 12.583], [3.771, 1.877, 11.838], [7.783, 3.59, 12.664], [0.771, 2.536, 12.092], [9.912, 2.078, 5.748], [6.963, 6.157, 5.691], [6.491, 4.052, 10.586], [0.844, 4.574, 8.941], [3.625, 4.202, 5.793], [1.872, 6.428, 7.192], [2.604, 7.115, 10.23], [7.758, 8.433, 9.069], [3.882, 9.766, 9.936], [5.725, 4.73, 9.365], [0.178, 1.327, 12.999], [3.558, 1.579, 7.562], [3.666, 2.724, 5.103], [7.244, 1.52, 11.131], [5.2, 9.895, 9.02], [2.103, 9.094, 11.811], [4.324, 0.111, 5.488], [2.386, 6.914, 5.708], [5.187, 4.408, 6.16], [7.48, 7.823, 7.594], [9.13, 7.332, 11.599], [4.714, 9.126, 6.032], [2.556, 3.998, 7.016], [0.219, 7.236, 11.273], [9.058, 4.428, 12.045], [6.655, 2.868, 11.671], [2.398, 2.549, 12.384], [6.7, 4.818, 6.537], [1.29, 4.928, 7.428], [8.752, 5.973, 12.415], [8.808, 9.684, 8.967], [5.363, 6.243, 22.48], [0.113, 8.997, 20.72], [1.843, 4.086, 16.944], [0.105, 6.269, 20.528], [6.929, 10.252, 16.688], [1.744, 2.852, 15.378], [1.59, 10.062, 14.943], [3.617, 8.999, 20.708], [3.616, 1.024, 20.523], [5.364, 0.993, 22.476], [7.201, 4.894, 16.884], [1.861, 6.244, 22.474], [8.866, 10.117, 21.017], [7.112, 2.28, 22.113], [3.3, 2.887, 17.739], [7.112, 7.528, 22.11], [0.105, 6.702, 18.267], [3.396, 7.968, 16.684], [0.288, 8.011, 16.677], [3.613, 2.281, 22.106], [3.612, 3.747, 20.717], [3.783, 1.092, 18.406], [5.387, 3.424, 15.283], [8.863, 8.681, 22.545], [3.724, 10.494, 16.778], [9.109, 3.864, 17.118], [5.361, 8.684, 22.532], [3.493, 6.614, 18.333], [3.613, 7.534, 22.101], [5.899, 8.298, 15.124], [5.361, 3.434, 22.541], [1.836, 7.796, 18.64], [0.109, 3.744, 20.717], [8.86, 6.24, 22.48], [7.119, 8.994, 20.72], [0.525, 1.412, 15.004], [8.858, 4.863, 21.01], [8.86, 3.432, 22.538], [1.851, 10.653, 18.722], [0.421, 2.996, 17.918], [5.196, 9.035, 16.823], [1.86, 4.865, 21.01], [9.382, 2.607, 15.506], [1.866, 8.683, 22.531], [-0.124, 1.172, 18.485], [8.866, 0.991, 22.489], [7.178, 6.277, 18.456], [8.688, 7.478, 18.214], [1.861, 3.433, 22.537], [1.866, 10.116, 21.006], [7.119, 1.018, 20.532], [3.614, 6.268, 20.524], [0.123, 0.344, 16.742], [0.111, 2.28, 22.109], [1.868, 0.992, 22.474], [8.532, 2.23, 18.153], [0.094, 5.264, 16.745], [5.536, 7.511, 18.114], [5.121, 3.864, 17.176], [5.363, 4.865, 21.011], [7.11, 3.74, 20.717], [0.11, 7.53, 22.109], [5.327, 5.071, 18.872], [8.895, 5.011, 18.893], [7.11, 6.268, 20.528], [1.782, 9.312, 16.869], [3.572, 5.265, 16.77], [1.88, 5.24, 18.789], [0.109, 1.022, 20.528], [8.879, 10.324, 18.944], [5.37, 10.116, 21.006], [7.146, 0.789, 18.384], [5.652, 2.159, 18.1], [4.078, 7.282, 14.213], [7.119, 10.103, 14.331], [10.572, 9.184, 13.794], [6.557, 6.11, 15.017], [8.085, 10.375, 11.862], [4.006, 0.326, 12.334], [7.298, 2.509, 14.935], [4.516, 4.578, 13.802], [3.624, 5.729, 12.32], [8.811, 8.986, 16.292], [5.347, 10.217, 18.868]]}, "run_times": ["melt and quench of 2 cells with the learned potential PET-MAD, 64 runs (156 atoms): 2,082 to 5,046 s each on 4 vCPUs (AMD EPYC, Intel Xeon).", "r²SCAN relaxation, 124 runs (156 atoms): 103 to 966 s each on 16 vCPUs (AMD EPYC, Intel Xeon).", "HSE06 single point, 4 runs (156 atoms): 426 to 676 s each on 16 vCPUs (AMD EPYC, Intel Xeon)."]}